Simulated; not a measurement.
{"formula": "AuSeO4", "space_group": "P-1", "property": "refractive index and optical absorption", "method": {"name": "r²SCAN+rVV10 by independent particles, moved to HSE06's gap, without excitons, local fields, phonons or spin–orbit coupling", "program": "dft", "known_error": "In our tests on 54 crystals with direct gaps over 1.2 eV, it missed the refractive index measured below the gap by 3% on average, while Abbe numbers were about a quarter too high, and absorption near the edge was often only half the measured."}, "notes": ["The onsets share the error of HSE06's gap. In our one test on a compound with trivalent Cu, Ag or Au, the mixed-valent AgO, HSE06's gap was a few tenths of an eV narrower than the measured one, though it often overstates other metals' gaps between d levels.", "Coordinates of k are in the reciprocal axes of the conventional cell."], "caution": "Some of these results are doubtful; see the notes after them.", "values": {"refractive_index_at_long_wavelengths": 2.58, "electronic_permittivity": 6.67, "refractive_index_at_589_nm": 1.77, "refractive_index_at_589_nm_by_polarisation": {"at 39° from a": 0.92, "at 48° from b": 1.94, "at 44° from c": 2.2}, "birefringence_at_long_wavelengths": 1.48, "birefringence_at_589_nm": 1.281, "abbe_number": null, "onset_of_direct_absorption_at_1_per_μm_eV": 1.11, "onset_above_band_gap_eV": 0.04, "onset_of_direct_absorption_at_10_per_μm_eV": 1.12, "direct_absorption_at_589_nm_per_μm": 2.4, "efficiency_of_an_ideal_solar_cell_0.5_μm_thick_by_direct_absorption_percent": 30.6}, "structure": {"cell": {"a": 4.874, "b": 5.095, "c": 8.093, "alpha": 91.05, "beta": 99.63, "gamma": 111.78}, "sites": [["Au", "1a", 0, 0, 0], ["Au", "1g", 0, 0.5, 0.5], ["Se", "2i", 0.4284, 0.047, 0.7422], ["O", "2i", 0.2059, 0.7073, 0.7356], ["O", "2i", 0.2014, 0.9048, 0.2142], ["O", "2i", 0.3829, 0.2122, 0.5798], ["O", "2i", 0.3863, 0.2019, 0.9202]], "relaxed_in": "r²SCAN+rVV10", "starting_structure": "a calculated one from the Alexandria database"}, "ground_state": {"method": "r²SCAN+rVV10", "program": "dft", "energy_above_hull_meV_per_atom": 110, "magnetic_order": "none"}, "notes_on_the_results": {"notes": ["Every transition is moved up by 0.68 eV, which makes the least direct gap 1.11 eV, as in HSE06. The band gap in HSE06 is 1.07 eV, and without phonons nothing is absorbed between the two.", "The transition across r²SCAN+rVV10's least direct gap, at a point near k = (0.45, −0.45, 0.27), is weak: its Kane energy 2|p|²/m is 0.12 eV, as a mean over polarisations. No transition at that point up to 3.0 eV higher has a mean Kane energy of 1 eV. But absorption is strong just above that gap, so the transition across the least direct gap doesn't describe the edge.", "Some polarisation reaches 1 per μm at 1.11 eV, and at 1.21 eV all of them do, a spread of 0.10 eV. The first polarisation lies at 32° from a and the last at 21° from c, 86° apart.", "Up to 8 eV, the mean ε₂, smoothed by 0.1 eV, has 5 peaks, of which the lowest in energy and the most prominent are 9.1 at 1.2 eV, 2.4 at 2.4 eV, 3.0 at 4.1 eV and 2.9 at 5.8 eV.", "Light of 589 nm lies above the direct gap, so the index there is the real part of a complex one, which we haven't tested and which can change fast with the wavelength. The mean index rises by 0.5778 from 656 to 486 nm, for an Abbe number of 1.3, which doesn't count, since the crystal absorbs at or near those wavelengths.", "Sunlight (AM1.5G) offers 44.9 mA/cm² above the band gap of 1.07 eV, of which a film 500 nm thick on a mirror, with no reflection at its front, absorbs 42.8. With only the radiative loss of a perfect absorber with that gap, a film's efficiency would be 30.6%. That is as uncertain as the absorption near the edge.", "The shift exceeds the gap that it corrects, so the strength of the absorption near the edge is uncertain. Local fields would lower the index and the absorption most for light polarised perpendicular to its layers. In our tests on four layered semiconductors, that index less the one within the layers was 0.2 to 0.6 too high, so a large birefringence may be half the real one, and a small one many times too small or of the wrong sign. If p, d or f levels of Au form a band edge, spin–orbit coupling mixes them, which can brighten a weak or forbidden transition, though not one that parity forbids, and can shrink the spread between polarisations.", "Spin–orbit coupling, which is left out, narrows the least direct gap by 0.09 eV, and may move the onsets by as much.", "In hindsight, the test on AgO probably shows no error of HSE06's.", "The remaining notes are on the crystal's structure and ground state.", "In r²SCAN+rVV10, a gap as narrow as this crystal's is often half the real one, or less."]}, "run_times": {"this_property": ["HSE06 single point with band energies (12 atoms, 90 k-points, bands at 12 k-points): 40 s on 16 vCPUs (AMD EPYC).", "r²SCAN+rVV10 single point with independent-particle optics (12 atoms, 196 k-points, 98 bands, k·p interpolation between the k-points): 30 s on 16 vCPUs (AMD EPYC).", "r²SCAN+rVV10 single point with independent-particle optics (12 atoms, 196 k-points, 1 k-point for the optics, 15 empty bands): 19 s on 16 vCPUs (AMD EPYC).", "Together these used 24 vCPU-minutes."]}}